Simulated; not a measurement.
{"material": "amorphous B₄₇Al₃₃Si₂₀ oxynitride with 45% N", "nominal_atomic_percent": {"Al": 14.31, "B": 20.38, "N": 25.49, "O": 31.15, "Si": 8.67}, "how_its_cells_were_made": "The learned potential PET-MAD-S 1.6 cooled 6 melts of about 99 atoms (starting temperature 3400 to 4200 K) at 93 to 120 K/ps, with its pressure corrected to DFT's, to 45% of their starting temperature, and then to 300 K in a few ps. VASP, in r²SCAN+rVV10 without spin, then relaxed each glass's atoms and volume at 0 K. Springs kept the hot anions from pairing. So fast a quench leaves more disorder than a real glass has, and the composition may really crystallise or unmix.", "caution": "Some of these results are doubtful; see the notes after them.", "cell": "Number 1 of 6. One cell's values scatter about the glass's.", "atoms_in_the_cell": {"Al": 15, "B": 21, "N": 26, "O": 33, "Si": 9}, "structure": {"method": "A learned potential's quench, last relaxed in r²SCAN+rVV10 by our DFT code.", "cubic_cell_side_angstrom": 10.682, "positions_angstrom": {"Al": [[4.56, 3.19, 7.36], [1.68, 3.69, 7.62], [9.18, 9.41, 1.31], [7.74, 9.59, 3.53], [6.62, 7.58, 1.17], [1.79, 8.34, 5.35], [1.2, 8.29, 2.45], [8.38, 8.75, 6.84], [6.85, 3.32, 1.94], [4.29, 1.02, 9.51], [4.42, 3.39, 4.08], [6.37, 6.73, 8.91], [6.86, 0.46, 8.71], [3.58, 5.49, 9.39], [9.71, 3.75, 1.38]], "B": [[5.12, 3.53, 10.19], [8.88, 1.31, 2.26], [5.95, 0.52, 4.84], [5.37, 10.19, 0.45], [0.52, 1.56, 1.12], [5.19, 0.43, 7.13], [9.31, 0.47, 8.05], [2.35, 6.35, 7.27], [4.09, 9.76, 5.65], [0.59, 7.97, 10.49], [8.6, 4.86, 3.68], [3.18, 9.62, 1.2], [0.11, 9.33, 8.34], [5.75, 8.76, 7.14], [9.86, 8.65, 4.6], [4.43, 8.13, 10.33], [10.67, 7.25, 7.05], [7.47, 4.31, 7.5], [6.63, 2.73, 5.76], [2.29, 9.45, 9.72], [9.43, 0.62, 10.19]], "N": [[1.93, 6.65, 2.27], [1.94, 2.0, 1.18], [2.64, 4.78, 0.16], [0.12, 0.87, 10.59], [1.58, 2.65, 9.14], [4.69, 4.11, 8.94], [4.62, 7.02, 9.45], [4.83, 0.34, 5.73], [3.11, 8.71, 0.03], [4.18, 10.67, 1.15], [7.37, 5.2, 8.51], [1.44, 7.32, 6.84], [9.98, 8.36, 7.64], [4.12, 2.48, 0.05], [0.02, 0.12, 8.08], [7.54, 3.39, 6.59], [5.32, 1.58, 7.99], [10.06, 2.02, 1.9], [0.96, 8.91, 9.44], [8.6, 8.88, 5.0], [6.33, 3.84, 0.24], [0.41, 8.49, 4.13], [5.61, 8.79, 0.27], [2.65, 0.09, 9.25], [4.87, 8.53, 6.03], [5.69, 9.95, 7.84]], "O": [[2.26, 9.63, 2.18], [2.1, 5.4, 8.24], [5.32, 3.25, 5.64], [8.75, 1.3, 9.08], [3.66, 6.21, 6.8], [6.85, 7.87, 7.49], [1.1, 5.52, 4.7], [3.0, 3.18, 6.65], [7.61, 1.78, 2.19], [7.77, 5.87, 4.05], [5.45, 6.07, 4.97], [9.92, 6.28, 6.4], [2.78, 9.73, 5.42], [8.35, 4.3, 2.42], [0.78, 6.66, 10.49], [0.4, 4.68, 1.62], [4.24, 2.1, 2.94], [0.25, 3.87, 6.67], [8.96, 4.19, 10.56], [8.25, 10.47, 7.5], [3.04, 7.21, 4.53], [6.87, 1.55, 5.08], [9.01, 10.6, 2.64], [3.34, 4.67, 3.72], [6.24, 10.3, 3.87], [5.92, 4.14, 3.25], [5.97, 0.46, 10.29], [8.68, 10.24, 10.57], [7.89, 8.47, 2.07], [10.68, 8.5, 1.05], [7.28, 6.48, 10.58], [9.56, 4.38, 4.46], [5.8, 6.67, 2.39]], "Si": [[1.17, 0.99, 9.19], [10.56, 4.97, 5.6], [7.55, 4.82, 10.18], [3.61, 1.6, 1.55], [6.21, 5.74, 3.6], [4.33, 7.01, 5.57], [1.46, 5.66, 0.96], [2.31, 5.86, 3.7], [2.43, 3.12, 10.57]]}}, "density": {"method": "The volume that VASP's r²SCAN+rVV10 gave after the learned potential's quench.", "known_error": "It was 4% from the measured density (root mean square) in 45 oxide glasses and dense films.", "g_per_cm3": 2.42}, "thermal_conductivity": {"method": "Calculated by the harmonic theory of Allen and Feldman, in r²SCAN+rVV10 without spin, by our plane-wave PAW DFT code. That relaxed the cell's atoms again at its volume, to 0.003 eV/Å, and found its force constants by perturbation theory, at 500 eV and Γ. They were interpolated to 4×4×4 wavevectors, with the long-ranged forces of the Born charges. A mode's diffusivity sums its couplings to the others by the heat flux, and we gave that sum's delta function a Gaussian's standard deviation of 1.8 meV, which is four spacings of the lower half of the modes. The modes have Bose–Einstein statistics, and the structure is frozen at every temperature. Anharmonicity, the long free paths of sound waves, any electrons' heat and a film's interfaces are left out.", "known_error": "It usually reads low, and it failed its check on films. For about 55 bulk oxide glasses at room temperature, it gave a median 0.8 of the measured value, and 0.65 to 1.1 for eight in ten. About a quarter of those were measured as diffusivities, which we multiplied by our own heat capacities. For 19 oxide and nitride films the median was 0.8 too, but that range was 0.5 to 1.6, and it predicted the changes between one laboratory's films no better than assuming none. In–Zn and In–Ga–Zn oxides read 0.45 to 0.75, and no oxide of Hf or Zr could be checked. Other temperatures are nearly unchecked, and the cold values can be much lower still, as Si₃N₄'s was at 100 K.", "at_300_k_w_per_m_k": 0.905, "along_x_y_and_z_at_300_k_w_per_m_k": [0.855, 1.02, 0.844], "by_temperature_w_per_m_k": {"100 K": 0.389, "150 K": 0.58, "200 K": 0.721, "250 K": 0.826, "300 K": 0.905, "400 K": 1.01, "500 K": 1.08, "600 K": 1.12}}, "dielectric_response": {"method": "Perturbation theory in r²SCAN+rVV10 by our DFT code, on a shifted 2×2×2 mesh, with the ions' part from the harmonic modes at Γ. One soft mode can dominate that part in a cell.", "known_error": "These weren't themselves checked against measurements. In 356 oxide cells both constants were a median 2% above those of a method in VASP, whose static constant erred by about 25% against measured oxides. That one was 1.6 to 1.8 times too high for five of nine films with much La or Zr, and only 0.4 to 0.6 of the four highest measured constants, those of Nb₂O₅, SrTa₂O₆, LaLuO₃ and a bismuth borate.", "electronic_dielectric_constant": 2.9, "static_dielectric_constant": 5.63, "mean_born_charges_e": {"Al": 2.74, "B": 1.96, "N": -2.03, "O": -1.76, "Si": 3.18}}, "notes_on_the_results": {"caution": ["In this cell, as last relaxed in r²SCAN+rVV10 by our DFT code, boron has only two neighbours within 2 Å at 2 of 21 sites. The learned potential's fast quench often leaves such atoms, which a real glass needn't have. In r²SCAN+rVV10, cells with them typically have a harmonic mode at 1,800 to 2,100 cm⁻¹, which cells without them lack."]}, "run_times": ["r²SCAN+rVV10 relaxation, perturbation theory with a field and Allen–Feldman sums in our DFT code (104 atoms): 406 s on 16 vCPUs (AMD EPYC)."]}